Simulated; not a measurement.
{"step": "CHCHCHCHC* → CHCHC* + C2H2*", "face": "C54-TiSi₂(131)", "about": "Part of a network of reactions for the thermal atomic layer deposition of TiSi2 on itself. The slab was cut from the crystal at rev-vdW-DF2's lattice (a = 4.805, b = 8.267, c = 8.541 Å), and is 7.5 Å thick, with its lowest 50% of atoms held and Si and Ti outermost. In rev-vdW-DF2 its surface energy is 10% above that of the lowest face that was tried, (111), at chemical potentials midway between those of the film's equilibria with its two neighbouring solids. In rev-vdW-DF2's tests of this slab with Cl, CO and an adatom, a finer k-mesh than the energies' moved an energy of adsorption by up to 0.01 eV (0.8%), a wider cell (where the site was the same) by 0.008 eV (0.5%), and more held layers by 0.01 eV (0.7%), where the percentages are of those energies' mean size. By rev-vdW-DF2's static energies this ending would take up more Si even at the film's Si-poor limit, so a lone fragment here binds to a face that would probably be partly covered. The film is taken to be this form of the crystal, though it may grow in another, or be amorphous.", "method": "Plane-wave PAW DFT in our DFT code. rev-vdW-DF2 made the structures and vibrations, from starts that learned potentials proposed, and r²SCAN+rVV10, optB88-vdW and RPBE are single points on those structures. optB88-vdW is close kin to rev-vdW-DF2, so their agreement shows little, and RPBE has no dispersion, so it binds large fragments too weakly. A star marks what is adsorbed. Each fragment is alone in its cell on a clean face, where a film that grows is crowded and rough. Energies are electronic, with no zero-point energy unless they say so. The slab is Ti24Si48, with its lowest 36 atoms held, in a cell of 1.11 nm² by 25 Å, with a dipole correction. Its k-mesh is 2×2 shifted for structures and 3×3 shifted for energies, which are extrapolated from a Gaussian smearing of 0.2 eV. Each energy had a search for lower electronic states. rev-vdW-DF2's also tested for a magnet, and the other methods have spin only where it found one. Wavenumbers are with the slab held still, so by the reduced mass the stretch of a bond to one of its atoms is too low, by up to about half where that atom is much the lighter. Reactants and products are each at their lowest found, and apart, from runs that aren't among those timed here. Atoms count as bonded within 1.22 times the sum of their covalent radii plus 0.1 Å, and hollows of different stacking aren't told apart.", "search": "The learned potential PET-MAD began 18 scans and 40 guesses with the bonds half made, and refined the lowest, which it also tried at 24 other places. Another learned potential climbed from 32 copies of the lowest tops. DFT tried 3 of the lowest paths, and a lower one may exist. Moves between sites and conformers are taken to be faster than the step. One calculator jumped between all these structures, which is the likely cause of any warning on its trajectory's energy.", "known_errors": ["Against 15 barriers of small molecules on Ru, Rh, Ir and NiAl, derived from measurements (three are those of functionals that match molecular beams, one of them RPBE), the mean absolute error was 0.41 eV (46% of the mean size) in rev-vdW-DF2, 0.50 (55%) in r²SCAN+rVV10, 0.35 (39%) in optB88-vdW and 0.16 (18%) in RPBE. On average rev-vdW-DF2 put the 7 from the gas 0.56 eV (77%) too low, the 5 splittings on the surface 0.29 eV (31%) too low and the 3 recombinations 0.28 eV (22%) too high. In rev-vdW-DF2, 29 differences between them of over 0.2 eV (0.87 on average) were 58% off, and 86% had the right sign. So rev-vdW-DF2 missed our pass mark (0.2 eV and 25%, with differences under 50% off and 85% right in sign). RPBE met it. Trends between faces are barely tested. No measured case had a halogen, a precursor or a large ligand, or was on Mo or a silicide.", "A random 162 steps were searched again on PET-MAD alone, about three times as hard and from another seed. In rev-vdW-DF2 its top was over 0.1 eV lower (about 14% of a typical barrier) in 24, and that much higher in 11. Only 10 of the lower ones were converged saddles that lead to the products, and those were at most 0.5 eV lower.", "As a test of the program alone, VASP made r²SCAN+rVV10 single points on the same structures for 1099 steps of smaller fragments without spin. Its barriers differed from our DFT code's by a mean 0.004 eV (0.6% of their mean size), and by at most 0.03."], "outcome": "The top is a saddle that was converged on DFT's forces, with a negative curvature along its mode. DFT relaxations from its two sides gave the structures before and after it. Those could stop at 0.05 eV/Å, so either may be a shelf and no true minimum.", "top_above_the_reactants_eV": {"rev-vdW-DF2": 1.23, "r²SCAN+rVV10": 1.17, "optB88-vdW": 1.21, "RPBE": 1.31, "range": "0.14 eV, 11% of their mean size (0.06 eV without RPBE)"}, "reaction_energy_eV": {"rev-vdW-DF2": -0.04, "r²SCAN+rVV10": -0.13, "optB88-vdW": -0.06, "RPBE": -0.13, "range": "0.09 eV, of values near zero (0.09 eV without RPBE)", "signs": "agree"}, "rates": {"about": "By transition-state theory, at kT/h over the highest in free energy of the top and the two sides, with no tunnelling, diffusion or count of equivalent paths. Where two fragments meet, a constant is per site, and is to be multiplied by both coverages. The adsorbate's atoms vibrate harmonically on a rigid slab, with imaginary modes and those under 50 cm⁻¹ raised to that, which understates the entropy of what is loosely bound.", "°C": [200, 300, 400], "forward": {"rev-vdW-DF2_zero_point_change_to_the_top_eV": -0.11, "rev-vdW-DF2_prefactor_over_the_top_at_300_°C_per_s": "7.0e+12", "log10_rate_constant_per_s": {"rev-vdW-DF2": [0.8, 3.0, 4.5], "r²SCAN+rVV10": [1.6, 3.6, 5.0], "optB88-vdW": [1.1, 3.2, 4.7], "RPBE": [0.0, 2.3, 3.9], "range": [1.6, 1.3, 1.1], "range_without_RPBE": [0.8, 0.6, 0.5]}}, "backward": {"rev-vdW-DF2_zero_point_change_to_the_top_eV": -0.03, "rev-vdW-DF2_prefactor_over_the_top_at_300_°C_per_s": "5.4e+12", "log10_rate_constant_per_s": {"rev-vdW-DF2": [-0.5, 1.8, 3.5], "r²SCAN+rVV10": [-0.8, 1.6, 3.2], "optB88-vdW": [-0.5, 1.8, 3.5], "RPBE": [-2.4, 0.2, 2.1], "range": [1.9, 1.6, 1.4], "range_without_RPBE": [0.3, 0.2, 0.3]}}}, "in_rev-vdW-DF2": {"apart": {"CHCHCHCHC*": "C to 2 Si and 2 Ti; C to 1 Ti (×3); C to 1 Si and 2 Ti; H to 1 Ti", "C2H2*": "C to 1 Si and 1 Ti (×2)", "CHCHC*": "C to 2 Si and 1 Ti; C to 1 Ti; C to 1 Si and 1 Ti"}, "along_the_path": {"before": {"eV_against_the_top_on_the_structures_mesh": -1.04, "parting_C4–C6_Å": 1.48, "bonded": "C to 2 Si and 2 Ti; C to 1 Ti (×2); C to 1 Si and 1 Ti; C to 2 Si"}, "top": {"eV_against_the_top_on_the_structures_mesh": 0.0, "parting_C4–C6_Å": 2.3, "bonded": "C to 2 Si and 2 Ti; C to 1 Ti (×2); C to 1 Si and 2 Ti; C to 2 Si and 1 Ti"}, "after": {"eV_against_the_top_on_the_structures_mesh": -0.11, "parting_C4–C6_Å": 2.93, "bonded": "C to 2 Si and 2 Ti; C to 1 Ti (×2); C to 1 Si and 1 Ti; C to 2 Si and 1 Ti"}}, "at_the_top": {"bonds_to_the_slab_Å": {"C1–Si(s)": [1.83, 1.87], "C1–Ti(s)": [2.29, 2.56], "C2–Ti(s)": [2.4], "C4–Ti(s)": [2.08], "C6–Si(s)": [1.92], "C6–Ti(s)": [2.52, 2.6], "C8–Si(s)": [1.97, 2.03], "C8–Ti(s)": [2.56]}, "own_bonds_Å": {"C1–C2": 1.47, "C2–H3": 1.1, "C2–C4": 1.37, "C4–H5": 1.09, "C6–H7": 1.1, "C6–C8": 1.46, "C8–H9": 1.1}, "bader_charge_e": -3.91, "bader_charges_e": {"C1": -1.76, "C2": -0.07, "H3": 0.05, "C4": -0.35, "H5": 0.06, "C6": -0.79, "H7": 0.04, "C8": -1.13, "H9": 0.04}, "work_function_eV": {"clean": 4.38, "with_it": 4.07}, "d_band_centre_of_the_bonded_atoms_when_clean_eV": 1.04, "largest_move_of_a_slab_atom_Å": 0.5, "wavenumbers_cm-1": "246i 200 229 326 365 394 417 433 473 569 602 680 765 815 871 887 936 1001 1095 1103 1180 1187 1379 2936 2977 2992 3079", "structure_Å": "C1 0.00 0.00 0.57; C2 0.61 -0.37 1.86; H3 0.94 0.42 2.55; C4 0.91 -1.69 2.05; H5 1.29 -2.13 2.97; C6 -0.54 -3.12 0.99; H7 -0.29 -3.72 1.88; C8 -1.85 -2.47 0.95; H9 -2.42 -2.38 1.89; Ti(s) -1.46 1.79 -0.53; Si(s) 1.15 0.85 -0.63; Si(s) -1.54 -0.80 -0.03; Ti(s) 1.42 -1.71 0.04; Si(s) 0.12 -3.76 -0.69; Ti(s) -2.10 -4.82 -0.02; Si(s) -2.99 -2.63 -0.72"}}, "run_times": ["a search for a fragment's poses with the learned potential PET-MAD (81 atoms): 764 s on 16 vCPUs (Intel Xeon).", "a search for a step's saddles with the learned potential PET-MAD (81 atoms): 414 s on 16 vCPUs (Intel Xeon).", "rev-vdW-DF2 search for a saddle and its ends in our DFT code, with the learned potential PET-MAD choosing the steps, 2 runs (81 atoms): 299 to 638 s each on 16 vCPUs (AMD EPYC, Intel Xeon).", "rev-vdW-DF2 relaxation of a slab in our DFT code (72 atoms): 31 s on 16 vCPUs (AMD EPYC).", "rev-vdW-DF2 single point on a slab in our DFT code, with a search for lower electronic states, 3 runs (72 to 81 atoms): 14 to 433 s each on 16 vCPUs (AMD EPYC, Intel Xeon).", "r²SCAN+rVV10 single point on a slab in our DFT code, with a search for lower electronic states, 2 runs (72 to 81 atoms): 104 s each on 16 vCPUs (AMD EPYC).", "optB88-vdW single point on a slab in our DFT code, with a search for lower electronic states, 2 runs (72 to 81 atoms): 28 to 31 s each on 16 vCPUs (AMD EPYC).", "RPBE single point on a slab in our DFT code, with a search for lower electronic states, 2 runs (72 to 81 atoms): 40 to 71 s each on 16 vCPUs (Intel Xeon).", "searches for saddles and their ends with a learned potential, and not DFT (81 atoms): 38 s on one shared H100.", "rev-vdW-DF2 force constants of an adsorbate by finite differences in our DFT code, 2 runs (81 atoms): 273 to 643 s each on 16 vCPUs (AMD EPYC, Intel Xeon)."]}